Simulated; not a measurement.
{"formula": "CsTlSiSeS2", "space_group": "C2/m", "property": "orbital make-up of the electronic states", "method": {"name": "r²SCAN+rVV10, with Löwdin's projections of the states", "program": "our DFT code", "known_error": "In our tests on 61 crystals, our DFT code and VASP agreed within 0.05 eV on a centre and 1 point on a share nine times in ten, but another choice of orbitals often changes a share by 10 to 60% of itself, and typically moves a centre by 0.1 eV, or by 0.3 for an early metal's d and 0.7 for a metal's p."}, "notes": ["Our DFT code projects the states on free atoms' orbitals, made orthogonal by Löwdin's method, and our own script averages over energy, so counts and shares are approximate.", "A shell's centre is the mean energy of the middle 80% of its filled states, over all its element's atoms, and its marks are the means around their 10% and 90% points. Its count includes its share of the bonds, so a formally empty shell has one too.", "Energies are from the valence-band top, and states are counted down to −17 eV. A shell may have gaps between its marks, so its centre is a mean and needn't be a level. Weight in a distant band can pull a mark far out, and the centre too.", "The shares of the highest filled and the lowest empty state are means over any states that are degenerate with them. Those within 0.3 eV can differ, since a flatter band nearby can outweigh that state.", "The rest of the states lies in shells that aren't named, such as most elements' outer s, or in no orbital, as between the atoms. Most metals' empty p shells aren't projected on, so their neighbours' counts and shares take in part of that weight.", "The empty d shell of Cs isn't projected on, so the other atoms' shares take in part of that weight.", "These states are calculated without spin–orbit coupling, which would split Cs 5p, Se 4p and Tl 6p.", "The remaining notes are on the crystal's structure and ground state.", "The gap in r²SCAN+rVV10 is typically 20 to 30% too narrow, by our tests."], "values": {"filled_shells": {"Cs 5p": {"electrons_per_atom": 6.0, "centre_eV": -7.83, "lower_mark_eV": -8.0, "upper_mark_eV": -7.4}, "Tl 6s": {"electrons_per_atom": 1.9, "centre_eV": -3.87, "lower_mark_eV": -5.3, "upper_mark_eV": -0.5}, "Tl 6p": {"electrons_per_atom": 1.0, "centre_eV": null, "lower_mark_eV": null, "upper_mark_eV": -0.5}, "Si 3p": {"electrons_per_atom": 2.2, "centre_eV": null, "lower_mark_eV": null, "upper_mark_eV": -2.6}, "Se 4p": {"electrons_per_atom": 4.7, "centre_eV": -1.51, "lower_mark_eV": -4.7, "upper_mark_eV": -0.3}, "S 3p": {"electrons_per_atom": 4.7, "centre_eV": -2.38, "lower_mark_eV": -5.8, "upper_mark_eV": -0.7}}, "shares_within_0.3_eV_of_the_valence_band_top_percent": {"Se 4p": 62, "Tl 6s": 17, "S 3p": 12, "Tl 6p": 5, "Si 3p": 1, "the rest": 3}, "shares_within_0.3_eV_of_the_conduction_band_bottom_percent": {"Tl 6p": 36, "S 3p": 14, "Si 3p": 8, "Se 4p": 7, "Tl 6s": 1, "the rest": 34}, "shares_of_the_highest_filled_state_percent": {"Se 4p": 53, "Tl 6s": 24, "S 3p": 15, "Tl 6p": 5, "Si 3p": 1, "the rest": 3}, "shares_of_the_lowest_empty_state_percent": {"Tl 6p": 32, "S 3p": 18, "Si 3p": 7, "Se 4p": 6, "the rest": 36}}, "structure": {"cell": {"a": 13.633, "b": 6.898, "c": 9.928, "beta": 128.33}, "sites": [["Cs", "4i", 0.2156, 0, 0.8385], ["Tl", "4i", 0.4057, 0, 0.6165], ["Si", "4i", 0.1152, 0, 0.1815], ["Se", "4i", 0.1166, 0, 0.4075], ["S", "4g", 0, 0.2333, 0], ["S", "4i", 0.2942, 0, 0.2511]], "relaxed_in": "r²SCAN+rVV10", "starting_structure": "a calculated one from the Open Quantum Materials Database"}, "ground_state": {"method": "r²SCAN+rVV10", "program": "our DFT code", "energy_above_hull_meV_per_atom": 0, "magnetic_order": "none"}, "notes_on_the_results": {"notes": ["Part of Tl 6p lies far down, among the s bands, which pull its lower mark down to −12.4 eV, and can pull its centre too, which comes out at −3.16 eV, so neither is given as a value.", "Part of Si 3p lies far down, among the s bands, which pull its lower mark down to −12.9 eV, and can pull its centre too, which comes out at −6.46 eV, so neither is given as a value.", "The highest energy at which Cs 5p holds most of the states is −7.59 eV, and the next band begins 0.45 eV above that."]}, "run_times": {"this_property": ["Our DFT code, r²SCAN+rVV10 single point with density of states (12 atoms, 5×5×5 k-mesh, 10×10×10 k-mesh for the density of states): 61 s on 16 vCPUs (Intel Xeon)."]}}